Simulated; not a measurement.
{"formula": "Y8Pt3Te4Se", "space_group": "R-3m", "property": "relaxed structure and formation energy", "method": {"name": "r²SCAN+rVV10", "program": "dft"}, "notes": ["A learned potential took the relaxation's first steps, and DFT finished it. No distortion of lower symmetry was looked for, except any that an order of spins or orbitals brings, so the crystal may be unstable against one.", "The values with spin–orbit coupling rest on a further run, with no atom moved. All the others leave it out.", "The hull is built from a list of measured and predicted phases of these elements, in the same method. Most of those were relaxed by a learned potential and then loosely by DFT, which in a few left the potential's cell as it was.", "In our tests the cohesive energies of 22 transition metals missed by 0.4 eV per atom on average, and a compound carries its elements' errors in proportion.", "The states at the Fermi level are averaged over about 0.1 eV.", "A label such as Y1 counts that element's sites, in the structure's order.", "The formation energy is relative to hcp Y (ferromagnetic in r²SCAN+rVV10, unlike the real metal; the moments lower that metal by about 40 meV per Y atom), fcc Pt, trigonal Te and trigonal Se.", "Our list of phases has no other structure of this formula, so none was compared."], "structure": {"cell": {"a": 8.327, "c": 21.468}, "sites": [["Y", "6c", 0, 0, 0.2362], ["Y", "18h", 0.1612, 0.8388, 0.0943], ["Pt", "9d", 0.5, 0, 0.5], ["Te", "3a", 0, 0, 0], ["Te", "9e", 0.5, 0, 0], ["Se", "3b", 0, 0, 0.5]], "relaxed_in": "r²SCAN+rVV10", "before_relaxation": {"source": "a calculated one from the Alexandria database", "space_group": "R-3m", "cell": {"a": 8.39, "c": 21.622}, "sites": [["Y", "6c", 0, 0, 0.2363], ["Y", "18h", 0.1613, 0.8387, 0.0941], ["Pt", "9d", 0.5, 0, 0.5], ["Te", "3a", 0, 0, 0], ["Te", "9e", 0.5, 0, 0], ["Se", "3b", 0, 0, 0.5]]}}, "values": {"formation_energy_eV_per_atom": -1.523, "energy_above_hull_meV_per_atom": 52, "cohesive_energy_eV_per_atom": 5.64, "band_gap_eV": 0.0, "states_at_fermi_level_per_eV_per_atom": 0.68, "unenhanced_sommerfeld_coefficient_mJ_per_K2_per_mol_of_atoms": 1.61, "density_g_per_cm3": 7.29, "volume_Å3_per_atom": 26.86, "magnetic_order": "none", "formation_energy_with_spin_orbit_eV_per_atom": -1.518, "band_gap_with_spin_orbit_eV": 0.0, "states_at_fermi_level_with_spin_orbit_per_eV_per_atom": 0.61, "dimensions_of_bonding": 3, "is_polar": false, "nearest_neighbours_Å": {"Y–Pt": 2.83, "Y–Se": 2.93, "Y–Te": 3.08}, "neighbours": {"Y1": "3 Pt at 2.83 Å and 3 Te at 3.18 Å", "Y2": "2 Pt at 2.83 Å, 1 Se at 2.93 Å and 3 Te (1 at 3.08 and 2 at 3.17 Å)", "Pt": "6 Y at 2.83 Å [octahedron, angles 85 to 95°]", "Te1": "6 Y at 3.08 Å [TeY₆ octahedron, angles 82 to 98°]", "Te2": "6 Y (4 at 3.17 and 2 at 3.18 Å) [TeY₆ octahedron, angles 82 to 98°]", "Se": "6 Y at 2.93 Å [SeY₆ octahedron, angles 86 to 94°]"}, "shortest_distances_of_other_pairs_Å": {"Y–Y": 3.83}, "lowest_mixture_of_other_formulas": [{"formula": "Y6PtTe5", "space_group": "C2/m", "share_of_atoms": 0.6, "formation_energy_eV_per_atom": -1.583, "structure_is_from": "Alexandria"}, {"formula": "YPt", "space_group": "Pnma", "share_of_atoms": 0.25, "formation_energy_eV_per_atom": -1.322, "structure_is_from": "the Materials Project"}, {"formula": "Y6PtSe5", "space_group": "C2/m", "share_of_atoms": 0.15, "formation_energy_eV_per_atom": -1.968, "structure_is_from": "Alexandria"}], "energy_above_that_mixture_meV_per_atom": 52}, "notes_on_the_results": {"notes": ["Through its 3 Te, Y1 shares edges with 3 Y, and corners with 9 Y (Y–Te–Y 82 to 180°). Through its 3 Te and 1 Se, Y2 shares edges with 5 Y, and corners with 10 Y (Y–Se/Te–Y 82 to 180°). That count leaves out Pt.", "No lower state came from starting with parallel or opposed spins."], "on_the_method": {"known_error": "On compounds with a large volume per atom in our tests, it missed measured formation enthalpies by 0.06 eV per atom and volumes by 1.7% on average. Its competing phases and elements may have used any of our builds. Put on one zero, their energies agreed within 0.13 meV per atom in nine of ten, but about one magnetic run in fifty ended in another state."}}, "run_times": {"relaxation_and_ground_state": ["The learned potential PET-MAD, first guess at the structure, which DFT may not use (16 atoms): 18 s on 4 vCPUs (AMD EPYC).", "r²SCAN+rVV10 single point, 3 runs (16 atoms): from 23 s (108 k-points, light settings) to 36 s (3×3×3 k-mesh, spin-polarised) on 4 vCPUs (Intel Xeon), summing to 82 s.", "r²SCAN+rVV10 single point, 9 runs: from 15 s to 41 s (both of those: 16 atoms, 108 k-points, spin-polarised, light settings) on 16 vCPUs (Intel Xeon), summing to 3.6 min.", "r²SCAN+rVV10 relaxation (16 atoms, 108 k-points, 5 steps): 13 s on 16 vCPUs (Intel Xeon).", "r²SCAN+rVV10 single point with band energies (16 atoms, 5×5×5 k-mesh, bands at 65 k-points): 22 s on 16 vCPUs (Intel Xeon).", "r²SCAN+rVV10 single point with density of states (16 atoms, 4×4×4 k-mesh, 8×8×8 k-mesh for the density of states): 19 s on 16 vCPUs (Intel Xeon).", "r²SCAN+rVV10+SOC single point with density of states (16 atoms, 4×4×4 k-mesh, 8×8×8 k-mesh for the density of states): 55 s on 16 vCPUs (Intel Xeon).", "Together these used 94 vCPU-minutes."]}}